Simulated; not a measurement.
{"formula": "FeGe", "space_group": "P2_13", "property": "dilute substitutional solute", "of": {"solute": "Sb"}, "method": {"name": "r²SCAN supercell, relaxed in a fixed cell and corrected for its strain", "program": "dft", "known_error": "In pure non-magnetic metals, plain r²SCAN missed 22 measured heats of solution by 0.13 eV on average and up to 0.5, 32 changes of volume by 0.6 Å³ and up to 3.8, with transition metals' the worst, and 18 bindings with a vacancy by 0.07 eV and up to 0.2, and all three heats at saturation were 0.3 to 0.7 eV too high; no compound was checked; no magnet was checked in this functional."}, "notes": ["One atom of Sb took the place of one of Ge or Fe in an antiferromagnetic supercell of 64 atoms that repeats every 9.6 Å, and the atoms were relaxed in the fixed cell. Each of two unlike sites was calculated.", "The remaining notes are on the crystal's structure and ground state.", "A real form can lie above another if it is made at high pressure or temperature. DFT can also misrank two forms, as r²SCAN puts rutile above anatase, and hcp Co above bcc.", "r²SCAN puts the magnetic metals Cr, Fe and Co too low in energy beside many of their compounds, so one that has been made can seem unstable, most of all where that element is among its competing phases.", "r²SCAN can give a metal moments that are too large, or that the real one lacks, and can choose the wrong order."], "caution": "The crystal's structure or ground state is in some doubt; see the notes after the results.", "structure": {"cell": {"a": 4.723}, "sites": [["Fe", "4a", 0.1146, 0.1146, 0.1146], ["Ge", "4a", 0.4074, 0.4074, 0.4074]], "relaxed_in": "r²SCAN", "starting_structure": "a measured one from the Crystallography Open Database"}, "values": {"replaces": "Ge", "heat_of_solution_from_its_element_eV": 0.99, "chemical_potential_of_the_replaced_atom_for_that_heat_from_its_element_eV": 0.0, "heat_of_solution_at_saturation_eV": 0.99, "change_of_volume_Å3_per_solute_atom": 9.0}, "ground_state": {"method": "r²SCAN", "program": "dft", "energy_above_hull_meV_per_atom": 164, "magnetic_order": "antiferromagnetic"}, "notes_on_the_results": {"notes": ["Its heat of solution on Ge is 0.99 eV, counted from rhombohedral Sb (space group R-3m). By these energies the host lies above a mixture of other phases, and so can't grow in equilibrium. The conditions that those would set stand in for its growth, with a chemical potential, counted from the element at 0 K, of 0.00 eV for Ge. The heat would be 3.24 eV on Fe. None of the compounds of Sb that were calculated would form first in that growth, so the heat at saturation is the same. The higher the heat at saturation, the less dissolves. The host lies 164 meV per atom above its competing phases of other formulas, and is taken as level with them for the chemical potentials, which is a convention: setting them by the host and some of those phases could move a heat by many times that much.", "With the Sb on Ge, relaxing moves the nearest atoms: 7 Fe by 0.07 Å outwards on average; 2 Ge by 0.08 Å outwards. The Sb ends 0.02 Å off the site, and as nearest neighbours has 7 Fe at 2.51 to 2.72 Å and 3 Ge at 2.89 to 3.00 Å. By the cell's stress and the host's bulk modulus, each atom of Sb would swell the crystal by 9.0 Å³, or 69% of a mean atom's volume. For the fixed cell's strain, 0.02 eV has been taken off its energy there. For a large misfit, larger cells changed the heats by up to 0.2 eV in our three tests, and may change them by more. The Sb itself has next to no moment. The cell has a net moment of 0.13 μB.", "On Fe the Sb would change the volume by +19.9 Å³, and has 7 Ge at 2.70 to 2.84 Å and 6 Fe at 2.74 to 3.01 Å.", "No site between the atoms was calculated. Each cell was relaxed again after the Sb had been pushed 0.3 Å off its place, so that no symmetry could hold it. That gained no more than 0.02 eV. A lower form may still have been missed. Zero-point motion and the entropy of vibrations are left out.", "The remaining notes are on the crystal's structure and ground state.", "Another structure of this formula, one from the Materials Project in space group P6/mmm, lies 105 meV per atom below the crystal.", "In its magnetic order, a distortion strains the crystal by up to 1.7% and shifts atoms by up to 0.09 Å, which is averaged out in the structure that is given."]}, "run_times": {"this_property": ["Choice of a supercell: 3 s on 16 vCPUs (AMD EPYC).", "r²SCAN single point (8 atoms, 1,536 k-points, spin-polarised): 47 s on 16 vCPUs (AMD EPYC).", "r²SCAN single point, 2 runs (8 atoms, 1,536 k-points, spin-polarised): 1.9 to 2.6 min each on 4 vCPUs.", "r²SCAN single point, 2 runs (64 atoms, 192 k-points, spin-polarised): 14 min each on 16 vCPUs (AMD EPYC).", "r²SCAN relaxation in a fixed cell, 6 runs (64 atoms, 3×3×3 k-mesh, spin-polarised): from 3.0 min (4 steps) to 5.4 min (7 steps) on 16 vCPUs (AMD EPYC), summing to 28 min.", "Together these used 15 vCPU-hours.", "Its runs, timed or not, include those on the perfect crystal, but not any shared ones behind its elements' energies and its competing phases."]}}